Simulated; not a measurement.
{"formula": "C12H36AlCl3O6S6", "space_group": "R-3", "property": "Bader charges", "method": {"name": "r²SCAN+rVV10, with Bader's analysis of the density", "program": "our DFT code", "known_error": "In our tests on over 100 crystals, our DFT code's and VASP's mean charges of an element differed by 0.01 e in the median, and by about 0.3 e at most, in perchlorates, where our DFT code's match a calculation with all the electrons."}, "notes": ["Sites are numbered by element in the order of the structure's list, and are given only where an element's atoms differ by 0.05 e or more.", "A Bader charge is not an oxidation state: in a salt it's usually smaller, and in an alloy it also counts how the atoms share the space.", "Our own script averages the atoms' charges, and gives any maximum of the density on a bond between two like atoms of a non-metal or metalloid to those atoms.", "The remaining notes are on the crystal's structure and ground state.", "In a crystal of molecules, the gap in r²SCAN+rVV10 was typically 35 to 45% narrower than by G₀W₀ in our tests."], "values": {"mean_charges_e": {"Al": 2.61, "H": 0.11, "C": -0.23, "O": -1.41, "S": 1.21, "Cl": -0.81}, "charges_of_unlike_sites_e": {"H1": 0.09, "H2": 0.1, "H3": 0.14, "H4": 0.11, "H5": 0.1, "H6": 0.11}, "mean_basin_volumes_Å3": {"Al": 3.2, "H": 6.1, "C": 11.0, "O": 15.3, "S": 16.6, "Cl": 36.4}}, "structure": {"cell": {"a": 10.4, "c": 20.946}, "sites": [["Al", "3a", 0, 0, 0], ["H", "18f", 0.0376, 0.4147, 0.4794], ["H", "18f", 0.0449, 0.6119, 0.9597], ["H", "18f", 0.0164, 0.2052, 0.1831], ["H", "18f", 0.0198, 0.7714, 0.6803], ["H", "18f", 0.0438, 0.1871, 0.3915], ["H", "18f", 0.0381, 0.775, 0.4948], ["C", "18f", 0.0121, 0.2622, 0.3691], ["C", "18f", 0.0255, 0.2955, 0.153], ["O", "18f", 0.0327, 0.8687, 0.9491], ["S", "18f", 0.0532, 0.48, 0.7439], ["Cl", "3b", 0, 0, 0.5], ["Cl", "6c", 0, 0, 0.2502]], "relaxed_in": "r²SCAN+rVV10", "starting_structure": "a measured one from the Crystallography Open Database"}, "ground_state": {"method": "r²SCAN+rVV10", "program": "our DFT code", "energy_above_hull_meV_per_atom": 134, "magnetic_order": "none"}, "run_times": {"this_property": ["Our DFT code, r²SCAN+rVV10 single point with Bader charges (64 atoms, 4×4×4 k-mesh): 18 s on 16 vCPUs (AMD EPYC)."]}}